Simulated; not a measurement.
{"formula": "Cs2KMg2Br7", "space_group": "I4/mmm", "property": "effective masses", "method": {"name": "r²SCAN+rVV10 without spin–orbit coupling or phonons, as the bare bands' conductivity masses, averaged over each edge's carriers at 300 K", "program": "The DFT code and BoltzTraP2 26.3.1", "known_error": "We have no test on bands as narrow as its holes', whose masses depend strongly on the functional, and whose real carriers often hop as small polarons, while in our tests the electrons' masses of 12 semiconductors were 8% off HSE06's."}, "notes": ["A carrier's mass is the harmonic mean over directions.", "The distance to the next band is the least at one k-point, among the states within 0.1 eV of the edge.", "Values are capped at 50 mₑ. A heavier mass is only rough, and the interpolation's noise can make it far too light.", "Coordinates of k are in the reciprocal axes of the conventional cell.", "The remaining notes are on the crystal's structure and ground state.", "The gap of a halide in r²SCAN+rVV10 is typically 25 to 35% too narrow, by our tests."], "structure": {"cell": {"a": 5.316, "c": 27.928}, "sites": [["Cs", "4e", 0, 0, 0.1811], ["K", "2a", 0, 0, 0], ["Mg", "4e", 0, 0, 0.4043], ["Br", "2b", 0, 0, 0.5], ["Br", "4e", 0, 0, 0.31], ["Br", "8g", 0, 0.5, 0.0905]], "relaxed_in": "r²SCAN+rVV10", "starting_structure": "a calculated one from the Alexandria database"}, "values": {"electron_mass_mₑ": 0.44, "electron_masses_by_direction_mₑ": {"in the ab plane": 0.34, "along c": 1.0}, "electron_density_of_states_mass_mₑ": 0.46, "effective_density_of_conduction_states_at_300_K_per_cm3": 7.7e+18, "conduction_bottom_at": "Γ", "distance_to_the_next_conduction_band_eV": 0.82, "hole_mass_mₑ": 4.9, "hole_masses_by_direction_mₑ": {"in the ab plane": 3.4, "along c": "over 50"}, "hole_density_of_states_mass_mₑ": 13, "effective_density_of_valence_states_at_300_K_per_cm3": 1.2e+21, "valence_top_at": "zone-boundary point k = (0.5, 0, 0.5)", "distance_to_the_next_valence_band_eV": 0.0}, "ground_state": {"method": "r²SCAN+rVV10", "program": "dft", "energy_above_hull_meV_per_atom": 45, "magnetic_order": "none"}, "notes_on_the_results": {"notes": ["Holes, whose edge lies at the zone-boundary point k = (0.5, 0, 0.5): 3.35 mₑ in the ab plane and 50 along c, with a harmonic mean of 4.87. Their density-of-states mass, with all bands and valleys, is 13.1 mₑ. At the edge's own wavevector, the next band lies 0.52 eV lower. Among the states within 0.1 eV of the edge, that vertical distance falls to zero."]}, "run_times": {"this_property": ["r²SCAN+rVV10 single point with band energies, 2 runs (12 atoms, 25 k-points): 11 s (bands at 1 k-point) and 17 s (bands at 21 k-points) on 4 vCPUs (Intel Xeon).", "r²SCAN+rVV10 single point with band energies, 5 runs (12 atoms, 25 k-points): from 11 s (bands at 164 k-points) to 35 s (bands at 320 k-points) on 16 vCPUs (Intel Xeon), summing to 1.8 min.", "BoltzTraP2, band interpolation and Boltzmann transport (12 atoms, 6 bands, 318 irreducible k-points): 6 s on 4 vCPUs (Intel Xeon).", "Together these used 31 vCPU-minutes."]}}